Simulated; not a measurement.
{"formula": "Ti4CuZnC2", "space_group": "P-6m2", "property": "plasma frequency and Fermi velocity", "method": {"name": "r²SCAN", "program": "The DFT code and BoltzTraP2 26.3.1", "known_error": "In our tests on 28 metals, its plasma frequencies missed the measured ones by 13% in the median and were mostly too high, most of all in the magnets Fe and FeSn, at 1.7 and 2.6 times the measured."}, "notes": ["BoltzTraP2 interpolated the bands from 2648 irreducible k-points. The sums over the Fermi surface are at 300 K, without spin–orbit coupling. The plasma frequency is Drude's, unscreened. All electrons are taken to have one mean free path λ, which isn't calculated. Correlations that make electrons heavier are left out.", "These are the figures of the magnetic order that is given, and can change much with that order."], "caution": "The crystal's structure or ground state is in some doubt; see the notes after the results.", "values": {"plasma_frequency_eV": 3.39, "rms_fermi_velocity_1e5_m_per_s": 3.21, "resistivity_times_mean_free_path_1e-16_ohm_m2": 15.6, "lowest_plasma_frequency_eV": 1.63, "highest_plasma_frequency_eV": 3.98, "resistivity_times_mean_free_path_along_best_axis_1e-16_ohm_m2": 11.4, "resistivity_times_mean_free_path_along_worst_axis_1e-16_ohm_m2": 61.3, "spin_polarisation_of_current_percent": 13}, "structure": {"cell": {"a": 3.028, "c": 13.384}, "sites": [["Ti", "2g", 0, 0, 0.3314], ["Ti", "2h", "1/3", "2/3", 0.1561], ["Cu", "1a", 0, 0, 0], ["Zn", "1d", "1/3", "2/3", 0.5], ["C", "2i", "2/3", "1/3", 0.2453]], "relaxed_in": "r²SCAN", "starting_structure": "a calculated one from the Open Quantum Materials Database"}, "ground_state": {"method": "r²SCAN", "program": "dft", "energy_above_hull_meV_per_atom": 106, "magnetic_order": "ferromagnetic", "kind_of_order_is_decided_in_this_method": false}, "notes_on_the_results": {"notes": ["The plasma frequency is 3.98 eV in the ab plane and 1.63 along c, with a root mean square of 3.39.", "The resistivity times λ is 11.4 × 10⁻¹⁶ Ω m² in the ab plane and 61.3 along c, with a harmonic mean of 15.6.", "The mean plasma frequency is 2.55 eV for the majority spin and 2.23 eV for the minority spin, which add in squares. In these sums the two spins have 0.28 and 0.28 states per eV and atom, with root-mean-square velocities of 3.43 and 2.98 × 10⁵ m/s. With one relaxation time, the current's spin polarisation is 13%, in favour of the majority spin.", "The remaining notes are on the crystal's structure and ground state.", "The magnetic order is undecided, since the lowest states are too close to rank with confidence. DFT often gives a metal weak moments that the real one lacks, so this one's may not be real."]}, "run_times": {"this_property": ["r²SCAN single point with band energies, 12 runs (8 atoms, 1,024 k-points, spin-polarised): from 12 s (bands at 81 k-points) to 47 s (bands at 320 k-points) on 16 vCPUs, summing to 4.2 min.", "BoltzTraP2, band interpolation and Boltzmann transport, 5 runs (8 atoms, 10 bands): from 5 s (81 irreducible k-points) to 92 s (2,648 irreducible k-points) on 4 vCPUs (AMD EPYC), summing to 2.1 min.", "Together these used 76 vCPU-minutes."]}}